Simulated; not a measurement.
{"formula": "Ba6Sb2AsS", "space_group": "P2_1/c", "property": "magnetic ground state among collinear orders", "method": {"name": "r²SCAN+rVV10", "program": "dft", "known_error": "On metals with no moment on V to Ni or in an f shell in our tests, it told rightly whether a magnet has a net moment or is an antiferromagnet in 4 of 7, gave moments to 7 of 18 that have no magnetic order, and made weak magnets' moments several times too large. Its competing phases and elements may have used any of our builds. Put on one zero, their energies agreed within 0.13 meV per atom in nine of ten, but about one magnetic run in fifty ended in another state."}, "notes": ["The moments are spins alone, and a site's is that within a sphere whose radius is about 0.4 of its atom's shortest bond.", "A label such as Ba1 counts that element's sites, in the structure's order.", "The values with spin–orbit coupling rest on a further run, with no atom moved and the spins started along c. All the others leave it out.", "The polarisation is averaged over about 0.1 eV."], "caution": "Some of these results are doubtful; see the notes after them.", "values": {"magnetic_order": "ferromagnetic", "kind_of_order_is_decided_in_this_method": true, "net_moment_μB_per_formula_unit": 0.99, "magnetisation_T": 0.028, "site_moments_μB": {"Ba1": 0.04}, "spin_polarisation_at_fermi_level_percent": 96, "with_spin_orbit": {"net_spin_moment_μB_per_formula_unit": 0.96}, "without_it_on_the_same_k_points": {"net_spin_moment_μB_per_formula_unit": 0.96}, "list_of_orders": [{"order": "parallel spins", "energy_meV_per_magnetic_atom": 0}, {"order": "no moments", "energy_meV_per_magnetic_atom": 11.8}]}, "structure": {"cell": {"a": 7.916, "b": 9.064, "c": 14.056, "beta": 123.92}, "sites": [["Ba", "4e", 0.1198, 0.0499, 0.2525], ["Ba", "4e", 0.2417, 0.6896, 0.0635], ["Ba", "4e", 0.3924, 0.1887, 0.0661], ["Sb", "4e", 0.2943, 0.0978, 0.7485], ["As", "2a", 0, 0, 0], ["S", "2d", 0.5, 0, 0.5]], "relaxed_in": "r²SCAN+rVV10", "starting_structure": "a calculated one from the Alexandria database"}, "ground_state": {"method": "r²SCAN+rVV10", "program": "dft", "energy_above_hull_meV_per_atom": 80}, "notes_on_the_results": {"notes": ["By their coarse meshes of k-points, the list's energies can be several meV off.", "DFT often gives a metal weak moments that the real one lacks, so this one's may not be real.", "This is the lowest state found from eight collinear starts. The list's distances and energies, per Ba, are from rougher runs with fewer k-points, on the structure relaxed from parallel spins. With the two compared states relaxed and with the full k-points, the best other state lies 11.2 meV per Ba higher. Most of the moment lies outside the spheres of the atoms that count as magnetic, so these energies aren't couplings between those atoms' spins.", "It isn't a half-metal: the minority spin has a gap of 1.27 eV, but the Fermi level lies 0.06 eV above it."]}}